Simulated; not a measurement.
{"formula": "ZnS", "space_group": "R3m", "property": "refractive index and optical absorption", "method": {"name": "r²SCAN by independent particles, moved to HSE06's gap, without excitons, local fields, phonons or spin–orbit coupling", "program": "dft", "known_error": "In our tests on 54 crystals with direct gaps over 1.2 eV, it missed the refractive index measured below the gap by 3% on average, while Abbe numbers were about a quarter too high, and absorption near the edge was often only half the measured."}, "notes": ["The onsets share the error of HSE06's gap. In our tests on 150 semiconductors to which it gave 1 to 4 eV, HSE06 missed the measured gap by 0.3 eV on average, and was up to about 1 eV too narrow in ionic ones.", "The remaining notes are on the crystal's structure and ground state.", "The gap in r²SCAN is typically 20 to 30% too narrow, by our tests."], "values": {"refractive_index_at_long_wavelengths": 2.28, "electronic_permittivity": 5.21, "refractive_index_at_589_nm": 2.37, "birefringence_at_long_wavelengths": 0.004, "birefringence_at_589_nm": 0.005, "abbe_number": 20, "onset_of_direct_absorption_at_1_per_μm_eV": 3.42, "onset_above_band_gap_eV": 0.03, "onset_of_direct_absorption_at_10_per_μm_eV": 4.6, "direct_absorption_at_589_nm_per_μm": 0, "efficiency_of_an_ideal_solar_cell_0.5_μm_thick_by_direct_absorption_percent": 1.6}, "measured": ["Measured on ZnS (phase not stated): electronic permittivity 5.2.", "Measured on ZnS (sphalerite, F-43m): electronic permittivity 5.2.", "Measured on ZnS (phase not stated): electronic permittivity 5.13 (square of refractive index).", "Measured on ZnS (phase not stated): refractive index 2.3 (approximate).", "Measured on ZnS (F-43m): refractive index 2.37 (at 589 nm).", "Measured on ZnS (phase not stated): refractive index 2.356 (298 K).", "Measured on ZnS (wurtzite, P63mc): size of the birefringence 0.02.", "Measured on ZnS (wurtzite, P63mc): size of the birefringence 0.004 (single crystal, at 1400 nm)."], "structure": {"cell": {"a": 3.81, "c": 168.144}, "sites": [["Zn", "3a", 0, 0, 0], ["Zn", "3a", 0, 0, 0.0371], ["Zn", "3a", 0, 0, 0.0741], ["Zn", "3a", 0, 0, 0.1297], ["Zn", "3a", 0, 0, 0.1667], ["Zn", "3a", 0, 0, 0.2222], ["Zn", "3a", 0, 0, 0.2593], ["Zn", "3a", 0, 0, 0.3148], ["Zn", "3a", 0, 0, 0.3889], ["Zn", "3a", 0, 0, 0.4445], ["Zn", "3a", 0, 0, 0.5186], ["Zn", "3a", 0, 0, 0.5741], ["Zn", "3a", 0, 0, 0.6297], ["Zn", "3a", 0, 0, 0.6852], ["Zn", "3a", 0, 0, 0.7593], ["Zn", "3a", 0, 0, 0.8149], ["Zn", "3a", 0, 0, 0.8704], ["Zn", "3a", 0, 0, 0.9445], ["S", "3a", 0, 0, 0.0232], ["S", "3a", 0, 0, 0.0603], ["S", "3a", 0, 0, 0.1158], ["S", "3a", 0, 0, 0.1528], ["S", "3a", 0, 0, 0.2084], ["S", "3a", 0, 0, 0.2454], ["S", "3a", 0, 0, 0.301], ["S", "3a", 0, 0, 0.375], ["S", "3a", 0, 0, 0.4306], ["S", "3a", 0, 0, 0.5047], ["S", "3a", 0, 0, 0.5602], ["S", "3a", 0, 0, 0.6158], ["S", "3a", 0, 0, 0.6713], ["S", "3a", 0, 0, 0.7454], ["S", "3a", 0, 0, 0.801], ["S", "3a", 0, 0, 0.8565], ["S", "3a", 0, 0, 0.9306], ["S", "3a", 0, 0, 0.9861]], "relaxed_in": "r²SCAN", "starting_structure": "a calculated one from the Materials Project"}, "ground_state": {"method": "r²SCAN", "program": "dft", "energy_above_hull_meV_per_atom": 0, "magnetic_order": "none"}, "notes_on_the_results": {"notes": ["Every transition is moved up by 0.67 eV, which makes the least direct gap 3.39 eV, as in HSE06. That is also its band gap.", "The transition across r²SCAN's least direct gap, at Γ, is allowed: its Kane energy 2|p|²/m is 11.10 eV, as a mean over polarisations. That is summed over the 7 transitions within about 0.03 eV of the lowest.", "The polarisations' onsets lie close together: their spread, from where one reaches 1 per μm to where all do, is 0.02 eV.", "Up to 10 eV, the mean ε₂, smoothed by 0.1 eV, has peaks of 15 at 7.1 eV and 9.0 at 8.8 eV."]}, "run_times": {"this_property": ["HSE06 single point with band energies (36 atoms, 49 k-points, bands at 1 k-point): 1.8 min on 32 vCPUs (Intel Xeon).", "r²SCAN single point with independent-particle optics (36 atoms, 64 k-points, 298 bands, k·p interpolation between the k-points): 42 s on 16 vCPUs (AMD EPYC).", "r²SCAN single point with independent-particle optics (36 atoms, 64 k-points, 1 k-point for the optics, 64 empty bands): 29 s on 16 vCPUs (AMD EPYC).", "Together these used 76 vCPU-minutes."]}}